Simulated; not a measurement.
{"formula": "CuAl2O4", "space_group": "Fd-3m", "property": "pair of antisites", "of": {"defect": "Al and Cu on each other's sites", "charge": 0}, "method": {"name": "r²SCAN supercell, relaxed in a fixed cell", "program": "dft", "known_error": "It wasn't checked against measurement; in our tests larger cells changed it by up to 0.52 eV, and may change it by more where the two atoms aren't neighbours or leave their sites."}, "notes": ["Only the neutral defect was calculated, though in a crystal with a gap a charged one may cost less.", "The remaining notes are on the crystal's structure and ground state.", "A real form can lie above another if it is made at high pressure or temperature. DFT can also misrank two forms, as r²SCAN puts rutile above anatase, and hcp Co above bcc.", "r²SCAN can choose the wrong magnetic order, or give one to a crystal that really has none."], "caution": "The crystal's structure or ground state is in some doubt; see the notes after the results.", "values": {"energy_to_exchange_two_nearby_atoms_eV": null}, "structure": {"origin_choice": 2, "cell": {"a": 8.079}, "sites": [["Cu", "8a", 0.125, 0.125, 0.125], ["Al", "16d", 0.5, 0.5, 0.5], ["O", "32e", 0.2643, 0.2643, 0.2643]], "relaxed_in": "r²SCAN", "starting_structure": "a calculated one from the Materials Project"}, "ground_state": {"method": "r²SCAN", "program": "dft", "energy_above_hull_meV_per_atom": 73, "magnetic_order": "antiferromagnetic"}, "notes_on_the_results": {"notes": ["Its energy isn't settled. The crystal itself has a lower form, into which the defect lets it relax. With both atoms back on their own sites, the supercell of 112 atoms relaxes to 3 meV per atom under the crystal, or 0.34 eV in all. There O has moved furthest, by 0.16 Å, and to within 0.1 Å the space group is C2/c. In a supercell of 112 atoms that repeats every 11.2 Å, the calculation gave −0.23 eV for the exchange of Al–Cu (3.42 Å). That is after 0.03 eV was taken off, by an estimate, for electrons or holes that crowd the bands. The swap is set against the supercell relaxed without it, which lies 0.34 eV under the undistorted crystal. The cell's net moment changed by 0.63 μB. A lone swap's energy in this crystal may be very different, so nothing here counts as a value. A learned potential (PET-OMat) gave DFT its first guess.", "The remaining notes are on the crystal's structure and ground state.", "Another structure of this formula, one from the Materials Project in space group Cm, lies 8 meV per atom below the crystal.", "A distortion to a lower symmetry strains the crystal by up to 2.4% and shifts atoms by up to 0.05 Å, which is averaged out in the structure that is given.", "Without a U, the gap in r²SCAN of a compound with moments on an open d shell can be several times too narrow."]}, "run_times": {"this_property": ["The learned potential PET-OMat, relaxations of a supercell with an antisite pair (112 atoms, 6 defect positions): 87 s on 16 vCPUs (AMD EPYC).", "r²SCAN relaxation in a fixed cell, 7 runs (112 atoms, 2×2×2 k-mesh, spin-polarised): from 1.7 min (8 steps) to 7.8 min (15 steps) on 16 vCPUs (Intel Xeon), summing to 34 min.", "r²SCAN single point, 20 runs (spin-polarised): from 31 s (28 atoms, 192 k-points) to 12 min (112 atoms, 48 k-points) on 16 vCPUs (Intel Xeon), summing to 81 min.", "r²SCAN single point (28 atoms, 32 k-points, spin-polarised): 68 s on 4 vCPUs (Intel Xeon).", "Together these used 31 vCPU-hours.", "Its runs, timed or not, include those on the perfect crystal."]}}